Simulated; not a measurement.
{"formula": "Rb2UF8", "space_group": "Imm2", "property": "phonon spectrum", "method": {"name": "harmonic phonons by finite displacements in r²SCAN", "program": "Our DFT code for the forces and phonopy 4.13 for the interpolation, with our own scripts for the force constants and sums", "known_error": "In our tests of r²SCAN, 11 of 136 crystals with a measured structure had an imaginary mode, and in 7 crystals whose lowest mode was at 20i to 73i cm⁻¹, VASP's lay within 9 cm⁻¹ of it."}, "notes": ["The force constants are from frozen waves at 5 distinct wavevectors, on a superlattice that is at least 10 Å across.", "The LO–TO splitting is from Born charges and ε∞ found by perturbation theory in our DFT code with r²SCAN.", "The zone's boundary is listed only where a wave doubles the cell.", "The dispersion's lines are in the reciprocal axes of the conventional cell, and run from Γ up to the wave that doubles the primitive cell. A point with * is interpolated, which is least sure for the lowest branches, and can make a real mode imaginary. At ζ = 0 the longitudinal modes have their shift for that direction.", "A negative frequency is an imaginary one.", "Wavevectors q are in the reciprocal axes of the conventional cell. After ≡ comes the shortest equivalent one.", "The vibrations are calculated without spin–orbit coupling, which can shift them with such heavy atoms.", "The remaining notes are on the crystal's structure and ground state.", "In our tests against measurement, r²SCAN bound uranium's fluorides and chlorides too strongly, by 0.06 to 0.24 eV per atom, and most at its highest valences.", "Where empty 5f levels set the gap, that in r²SCAN can be far narrower than a hybrid functional's, and we haven't tested it against measurement.", "With spin–orbit coupling a gap in r²SCAN is usually too narrow, so it needn't be nearer the real one than the gap without."], "caution": "Some of these results are doubtful; see the notes after them.", "values": {"has_imaginary_modes": true, "most_imaginary_frequency_cm-1": -37, "most_imaginary_at": "q = (0, 0, 1) ≡ (0, 1, 0)", "highest_frequency_cm-1": 580, "optical_frequencies_at_gamma_cm-1": [-35, 41, 44, 48, 72, 73, 77, 87, 109, 143, 147, 152, 199, 212, 228, 230, 240, 261, 280, 299, 300, 329, 370, 379, 394, 398, 444, 458, 469, 579], "frequencies_at_zone_boundary_cm-1": {"q = (0, 0, 1) ≡ (0, 1, 0)": [-37, 28, 29, 32, 35, 54, 62, 77, 79, 84, 97, 117, 121, 144, 147, 199, 214, 228, 232, 258, 262, 280, 300, 308, 329, 365, 387, 396, 397, 461, 469, 512, 580], "q = (1/2, 1/2, 0)": [19, 22, 36, 41, 41, 50, 62, 64, 80, 92, 102, 108, 119, 135, 155, 212, 212, 229, 235, 247, 264, 276, 294, 299, 336, 368, 368, 415, 418, 438, 450, 534, 576], "q = (1/2, 0, 1/2)": [24, 31, 41, 42, 53, 61, 65, 66, 72, 90, 100, 107, 125, 126, 156, 202, 225, 231, 232, 245, 266, 271, 297, 300, 333, 375, 379, 411, 435, 439, 463, 496, 575], "q = (0, 1/2, 1/2)": [29, 35, 36, 40, 42, 51, 60, 67, 77, 86, 94, 112, 134, 142, 146, 191, 222, 227, 234, 249, 267, 274, 298, 308, 328, 382, 387, 398, 410, 444, 455, 507, 578]}, "dispersion_cm-1": {"(ζ, 0, 0)": {"ζ = 0": [-35, 0, 0, 0, 41, 44, 48, 73, 77, 87, 100, 109, 143, 147, 152, 205, 212, 230, 235, 240, 262, 280, 299, 300, 329, 370, 379, 396, 398, 444, 458, 540, 579], "ζ = 1/2*": [18, 26, 34, 43, 45, 51, 58, 65, 75, 92, 98, 115, 126, 128, 156, 211, 213, 229, 236, 246, 263, 276, 294, 300, 335, 368, 369, 411, 418, 438, 456, 532, 576], "ζ = 1": [-37, 28, 29, 32, 35, 54, 62, 77, 79, 84, 97, 117, 121, 144, 147, 199, 214, 228, 232, 258, 262, 280, 300, 308, 329, 365, 387, 396, 397, 461, 469, 512, 580]}, "(0, ζ, 0)": {"ζ = 0": [-35, 0, 0, 0, 41, 44, 49, 72, 77, 87, 87, 109, 143, 152, 154, 199, 212, 227, 233, 261, 266, 280, 300, 302, 329, 370, 383, 394, 398, 458, 469, 514, 579], "ζ = 1/2*": [-36, 18, 19, 38, 40, 44, 54, 71, 80, 87, 90, 107, 139, 148, 150, 199, 213, 228, 232, 261, 262, 280, 301, 305, 329, 367, 386, 396, 397, 459, 469, 512, 579], "ζ = 1": [-37, 28, 29, 32, 35, 54, 62, 77, 79, 84, 97, 117, 121, 144, 147, 199, 214, 228, 232, 258, 262, 280, 300, 308, 329, 365, 387, 396, 397, 461, 469, 512, 580]}, "(0, 0, ζ)": {"ζ = 0": [-35, 0, 0, 0, 41, 48, 65, 72, 73, 77, 87, 112, 143, 147, 152, 199, 227, 228, 230, 240, 261, 281, 299, 301, 329, 379, 384, 394, 398, 444, 469, 517, 579], "ζ = 1/2*": [29, 35, 37, 38, 42, 52, 65, 68, 74, 80, 94, 113, 139, 141, 142, 191, 223, 226, 235, 248, 267, 274, 299, 307, 328, 383, 384, 398, 410, 447, 455, 505, 578], "ζ = 1": [-37, 28, 29, 32, 35, 54, 62, 77, 79, 84, 97, 117, 121, 144, 147, 199, 214, 228, 232, 258, 262, 280, 300, 308, 329, 365, 387, 396, 397, 461, 469, 512, 580]}}, "density_of_states": {"bin_width_cm-1": 40, "percent_of_modes": [10, 16, 10, 9, 1, 11, 9, 6, 3, 7, 6, 5, 3, 1, 3], "percent_imaginary": 0.9}, "mean_frequency_cm-1": null, "zero_point_energy_meV_per_atom": null, "vibrational_entropy_J_per_K_mol_atoms": null, "isochoric_heat_capacity_J_per_K_mol_atoms": null}, "structure": {"cell": {"a": 6.112, "b": 12.45, "c": 5.189}, "sites": [["Rb", "4d", 0, 0.3183, 0], ["U", "2a", 0, 0, 0.1304], ["F", "4c", 0.2733, 0, 0.3737], ["F", "4d", 0, 0.1489, 0.3479], ["F", "8e", 0.2088, 0.1031, 0.9168]], "relaxed_in": "r²SCAN", "starting_structure": "a calculated one from the Alexandria database"}, "ground_state": {"method": "r²SCAN", "program": "our DFT code", "energy_above_hull_meV_per_atom": 0, "magnetic_order": "none"}, "notes_on_the_results": {"notes": ["There are imaginary modes at 2 of the 5 wavevectors that were calculated. The lowest calculated mode is 37i cm⁻¹ at the zone-boundary point q = (0, 0, 1) ≡ (0, 1, 0). It has 99% of its kinetic energy on F. F moves furthest. So the crystal would distort at 0 K, unless zero-point motion prevents it. Heat can make such a structure stable, which harmonic phonons can't show.", "The optical frequencies at Γ are without the shift of the longitudinal modes, which takes none above the highest.", "The sums over the modes don't count as values, since they need every mode to be real. With every imaginary mode, which is 0.9% of all, taken as a real one of the same size, the sums over the zone give a mean frequency of 221 cm⁻¹, a zero-point energy of 41.2 meV per atom, and at 298 K an entropy of 33.7 and a heat capacity of 22.0 J/(K·mol of atoms). The lowest gap in the spectrum runs from 157 to 191 cm⁻¹."]}, "run_times": {"this_property": ["Our DFT code, r²SCAN single point, 21 runs (11 atoms, 128 k-points): 25 to 36 s each on 4 vCPUs (Intel Xeon), summing to 11 min.", "Our DFT code, r²SCAN single point, 64 runs (22 atoms, 64 k-points): 11 to 38 s each on 16 vCPUs, summing to 22 min.", "Our DFT code, r²SCAN DFPT permittivity and Born charges with their ground state (11 atoms, 48 k-points): 45 s on 16 vCPUs (AMD EPYC).", "phonopy, phonon spectrum and thermal properties from given force constants (11 atoms): 13 s on 4 vCPUs (Intel Xeon).", "phonopy, phonon density of states from given force constants (11 atoms): 7 s on 4 vCPUs (Intel Xeon).", "phonopy, phonon dispersion from given force constants (11 atoms): 1 s on 4 vCPUs (Intel Xeon).", "Together these used 6.9 vCPU-hours."]}}